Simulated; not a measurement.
{"formula": "La3Re2O9", "space_group": "P-1", "property": "magnetic ground state among collinear orders", "method": {"name": "r²SCAN", "program": "dft", "known_error": "On insulators without a U in our tests, it told rightly whether a magnet has a net moment or is an antiferromagnet in 124 of 135, missed measured ordered moments by 0.4 μB on average, and gave an order to 9 of 22 that really have none. Its competing phases and elements may have used one too. Put on one zero, their energies agreed within 0.13 meV per atom in nine of ten, but about one magnetic run in fifty ended in another state."}, "notes": ["The values leave out spin–orbit coupling."], "caution": "Some of these results are doubtful; see the notes after them.", "structure": {"cell": {"a": 5.674, "b": 6.87, "c": 11.158, "alpha": 77.57, "beta": 75.65, "gamma": 69.14}, "sites": [["La", "2i", 0.0043, 0.2229, 0.2691], ["La", "2i", 0.2244, 0.1632, 0.8824], ["La", "2i", 0.2819, 0.5944, 0.3811], ["Re", "2i", 0.3574, 0.1211, 0.5701], ["Re", "2i", 0.49, 0.6103, 0.9096], ["O", "2i", 0.068, 0.1145, 0.7099], ["O", "2i", 0.1175, 0.2518, 0.4608], ["O", "2i", 0.1476, 0.8103, 0.9356], ["O", "2i", 0.1806, 0.5098, 0.1884], ["O", "2i", 0.3029, 0.4152, 0.5904], ["O", "2i", 0.3602, 0.4797, 0.8162], ["O", "2i", 0.3723, 0.8221, 0.576], ["O", "2i", 0.3885, 0.1725, 0.0727], ["O", "2i", 0.416, 0.9402, 0.3144]], "relaxed_in": "r²SCAN", "starting_structure": "a measured one from the Crystallography Open Database"}, "values": {"magnetic_order": "none", "kind_of_order_is_decided_in_this_method": true, "net_moment_μB_per_formula_unit": 0.0}, "ground_state": {"method": "r²SCAN", "program": "dft", "energy_above_hull_meV_per_atom": 0}, "notes_on_the_results": {"notes": ["No lower state came from starting with parallel or opposed spins. The first, coarse run had moments, which died in the relaxation.", "In r²SCAN, a gap as narrow as this crystal's is often half the real one, or less."]}}